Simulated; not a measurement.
{"what": "Modifying a surface, as before an etch: added HCl, on a rearranged form of bare β-Ga₂O₃(010)", "coverage": "4 HCl molecules in the cell, which is 2.9 per nm², or 2 for each (1×1) cell of the unreconstructed face", "series": "The coverage changes, through 1, 4, 7, 10, 14 and 21 in the cell.", "method": "Plane-wave PAW DFT in our DFT code, with a smooth cutoff centred on 570 eV, a Γ-centred 2×2 mesh, a dipole correction, and Gaussian smearing of 0.02 eV, extrapolated to zero. Slabs and gases were relaxed in r²SCAN+rVV10. RPBE, rev-vdW-DF2 and HSE06 are single points on the r²SCAN+rVV10 structures and lattice, and of those only rev-vdW-DF2 has dispersion. The cell keeps the untreated lattice, so a modified layer can be strained. Energies have no zero-point, thermal or spin–orbit terms, and none is a barrier. Each slab's energy had a search for lower electronic states, spin-polarised ones included (a lighter one in HSE06). Each gas is the lowest of a few shapes, in each functional's own lowest spin, which needn't be the measured ground state.", "starting_surface": "Ga₄₈O₇₂, over 137.4 Å². The slab was cut from the bulk crystal, with 6 planes, of which the lowest 2 are held. Its back is bare and relaxed. All that, and any count in its name, describes the surface as it was first made. A further search with nothing added, on learned potentials and then in DFT, found a rearranged form, which is the start here. Its energy against the first, in eV a cell, is -1.19 in r²SCAN+rVV10, -2.11 in RPBE and -1.30 in rev-vdW-DF2. Back bonds broken: 10 Ga–O. New ones: 14 Ga–O. Atoms other than H, N, O, S and halogens that lie over 1.2 Å from the first places that they best match: 4 Ga (up to 4.7 Å). Its top, from which heights count, lies 1.4 Å above the first form's. A real surface needn't have this form.", "search": "Basin hopping with short anneals, on the learned potentials PET-MAD-XS and PET-MAD-S (1.6), which have no spin, tried 8,436 structures, with the added atoms on the surface, in its bonds and beneath it. The lowest from a search that began on the surface as it was first made was a start and a candidate too. The lowest structures at a neighbouring coverage (after a further search) and with other added elements were also tried here, first on a learned potential. The surface's own atoms could move, but none was added or lost. A structure didn't count if a molecule had come off (but for a hydride that hydrogen bonds hold), if two like added atoms had bonded, if one lay among the held atoms, or if it stood over 6 Å above the starting top. DFT calculated 17 of them and relaxed 5, with PET-MAD-S choosing the optimiser's steps. The lowest in this cell needn't be the real surface's form, nor one that it can reach.", "known_errors": "This surface's values haven't been checked against measurements. On elemental metals, r²SCAN+rVV10 overbound 14 measured adatoms by a mean 12% of their bonds (0.41 eV), and RPBE erred by 5%. Against nine measured enthalpies of reactions among main-group gases, the bare electronic energies were off by a mean 2% (0.16 eV) in r²SCAN+rVV10, 8% in RPBE, 5% in rev-vdW-DF2 and 2% in HSE06. Against four of tungsten's fluorides, which also lack spin–orbit coupling, r²SCAN+rVV10 overbound by a mean 7% (0.9 eV). Removal energies haven't been checked against measurements, and aren't etch rates. They can jump by several eV between coverages, with how well the hole heals. Of about 1,600 whose remaining atoms another calculation also reached, a fifth were over 10% lower with the rest in its lowest known form. RPBE's removal energies can be far below the others'. In one test each on Si, TiN and HfO₂, relaxing the slabs in RPBE at its own volume raised them by 1, 5 and 19% (up to 0.65 eV), which closed under a fifth of that difference. A second search, twice as hard and from another seed, ended over 0.05 eV a cell above or below the first in 3 of 78 plain overlayers, and in 33 of 76 rebuilt layers. Those 33 differed by a median 3% of the mean reaction energy (0.04 eV), and four by over 10%. On the same structures and one k-point, VASP differed from our DFT code by a mean 0.7% in both 173 reaction energies (0.01 eV) and 100 removal energies (0.03 eV).", "lowest_structure_in_r²SCAN+rVV10": "The added atoms lie on the surface, and break none of its back bonds. Still whole: 0 of the 4 HCl.", "reaction_energies_eV (negative is downhill)": [{"reaction": "HCl(g) → HCl(surface, split or whole)", "mean_from_the_starting_surface": {"r²SCAN+rVV10": -2.45, "RPBE": -1.78, "rev-vdW-DF2": -2.14, "HSE06": -2.26}, "methods_on_its_sign": "they agree", "mean_from_1_to_4_in_the_cell": {"r²SCAN+rVV10": -2.46, "RPBE": -1.93, "rev-vdW-DF2": -2.17, "HSE06": -2.33}}], "taking_off_an_atom": {"about": "The energy to take one atom of the surface into the gas, alone or with ligands from within 5 Å. PET-MAD-S ranked up to 12 unlike atoms that have enough within that reach, mostly with only their own and the nearest others, and DFT relaxed what the easiest of those left behind. That had no further search, so each value is an upper bound on its reaction's energy in this cell. A lone atom was taken from a modified site. Bonds and moves are net changes, since a like atom can drop into the hole. Only these products were tried.", "from_this_surface": [{"leaves_as": "H₂O(g)", "its_unpaired_electrons_in_r²SCAN+rVV10": 0, "energy_eV": {"r²SCAN+rVV10": 2.16, "RPBE": 1.53, "rev-vdW-DF2": 1.86, "HSE06": 1.99}, "methods_on_the_sign": "they agree", "bonds_cut": {"Ga–O": 2, "O–H": 1}, "net_bonds_gained_by_the_rest": {"Ga–Cl": 1}, "its_ligands": "It had 1 of its 2 ligands, and took 1 from other atoms.", "atoms_tried": 4, "largest_move_of_the_rest_Å": 2.48}]}, "the_modified_layer": {"about": "All in r²SCAN+rVV10, as means over each group. For the surface's own atoms, two numbers are the values before and after the modification. Bonds are judged by distance. A back bond joins two of the starting surface's atoms, other than H and terminal groups, and counts as broken once it's 25% longer or another atom has gone into it. ICOHP (more negative for a stronger covalent bond, and not a bond energy) and the bond order ICOBI come from our DFT code's own, still provisional projection, and compare only between bonds of the same elements. Bader's charges are left out where their basins are in doubt. Löwdin's depend on the projection, and show only trends.", "added_atoms": [{"atoms": "4 Cl, bonded to 1 Ga", "height_over_those_Å": 2.16, "Bader_charge_e": -0.61, "Löwdin_charge_e": -0.28, "Cl–Ga": {"length_Å": 2.158, "ICOHP_eV": -7.15, "ICOBI": 0.91}}, {"atoms": "4 H, bonded to 1 O", "height_over_those_Å": 0.81, "Bader_charge_e": 0.62, "Löwdin_charge_e": 0.43, "H–O": {"length_Å": 0.964, "ICOHP_eV": -9.2, "ICOBI": 0.8}}], "lowest_and_highest_added_atom_over_the_starting_top_Å": [0.52, 2.02], "mean_distance_to_the_nearest_like_added_atom_Å": {"H": 5.04, "Cl": 5.71}, "the_surface's_atoms": [{"atoms": "4 Ga, bonded to 1 Cl of the added atoms", "rise_Å": 0.2, "Bader_charge_e": [1.9, 1.92], "change_of_Löwdin_charge_e": -0.16, "back_bonds_an_atom": {"before": 4.0, "kept": 4.0}, "kept_back_bonds": {"to": "O", "length_Å": [1.875, 1.972], "ICOHP_eV": [-5.59, -4.36], "ICOBI": [0.623, 0.455]}}, {"atoms": "4 O, bonded to 1 H of the added atoms", "rise_Å": -0.29, "Bader_charge_e": [-1.21, -1.27], "change_of_Löwdin_charge_e": 0.05, "back_bonds_an_atom": {"before": 2.0, "kept": 2.0}, "kept_back_bonds": {"to": "Ga", "length_Å": [1.825, 1.948], "ICOHP_eV": [-6.89, -4.71], "ICOBI": [0.806, 0.476]}}], "broken_back_bonds_in_the_cell": 0}, "levels_eV": {"about": "The edges are the highest filled and lowest empty levels on the mesh, from the vacuum over the top face. The whole slab's are often states of its untreated back, so the upper half's take only levels with a third or more of their weight above about the starting slab's middle, and can jump by 1 eV or more as a level crosses that share. They are a thin slab's, which may be surface states, and aren't the bulk's ionisation energy or electron affinity.", "edges": {"r²SCAN+rVV10": {"before": {"whole_slab": [-7.34, -5.38], "upper_half": [-7.34, -4.66]}, "after": {"whole_slab": [-7.51, -5.32], "upper_half": [-7.85, -4.25]}}, "HSE06": {"before": {"whole_slab": [-8.12, -5.04], "upper_half": [-8.12, -4.31]}, "after": {"whole_slab": [-8.37, -4.98], "upper_half": [-8.54, -3.91]}}}, "rise_of_the_vacuum_level_over_the_held_atoms'_potential": {"r²SCAN+rVV10": -0.02, "RPBE": 0.05, "rev-vdW-DF2": -0.05, "HSE06": 0.0}}, "other_structures": {"others_that_r²SCAN+rVV10_relaxed_to_within_0.01_to_0.2_eV_a_cell": 0, "some_with_other_sites_or_bonds (which needn't be the next lowest)": [{"r²SCAN+rVV10_energy_above_this_one_eV_a_cell": 0.31, "added_atoms": "4 Cl bonded to 1 Ga; 4 H bonded to 1 O. Broken bonds of the surface's own: 14. New ones: 10."}]}, "structure": {"about": "Relaxed in r²SCAN+rVV10, in Cartesian Å, and without its 80 deepest atoms.", "cell": [[11.595, 0.0, 0.0], [-2.913, 11.854, 0.0], [0.0, 0.0, 27.0]], "added": ["Cl -1.38 5.92 13.17", "Cl 4.26 5.94 13.17", "Cl 2.90 0.00 11.78", "Cl 8.71 0.01 11.78", "H -1.34 8.44 11.68", "H 4.21 3.42 11.68", "H 10.03 3.41 11.67", "H 4.43 8.45 11.67"], "others": ["Ga 4.32 5.93 11.02", "Ga -1.45 5.93 11.02", "O -1.44 7.93 10.87", "O 4.31 3.93 10.87", "O 10.11 3.93 10.87", "O 4.35 7.93 10.86", "O 8.72 5.75 9.75", "O 5.74 6.11 9.75", "O -0.04 6.11 9.74", "O 2.91 5.75 9.74", "Ga 2.89 0.00 9.62", "Ga 8.69 0.00 9.62", "O 8.29 1.99 9.55", "O 0.38 9.87 9.55", "O 2.49 1.99 9.55", "O 6.17 9.87 9.55", "Ga 8.84 3.78 9.48", "Ga 5.62 8.08 9.48", "Ga -0.17 8.08 9.47", "Ga 3.04 3.78 9.47", "Ga 8.68 6.90 8.31", "Ga 5.79 4.96 8.31", "Ga -0.01 4.96 8.31", "Ga 2.88 6.90 8.31", "O 4.38 11.83 8.27", "O -1.41 11.83 8.27", "O 4.29 0.03 8.27", "O 10.08 0.03 8.27", "O 7.15 7.97 8.17", "O 7.31 3.90 8.17", "O 1.52 3.89 8.16", "O 1.36 7.97 8.16", "Ga 7.24 9.97 8.05", "Ga 7.22 1.89 8.05", "Ga 1.42 1.89 8.05", "Ga 1.45 9.97 8.05", "O -1.40 7.93 8.04", "O 10.07 3.93 8.04", "O 4.27 3.93 8.04", "O 4.40 7.93 8.04"]}, "run_times": ["r²SCAN+rVV10 relaxation of the starting surface in our DFT code, with other functionals' single points, 2 runs (120 atoms): 892 to 924 s each on 16 vCPUs (AMD EPYC, Intel Xeon 6975P-C).", "r²SCAN+rVV10 relaxations of a gas in our DFT code, with other functionals' single points, 2 runs (2 to 3 atoms): 291 to 800 s each on 8 vCPUs (AMD EPYC).", "relaxations with the treatment undone, on the learned potential PET-MAD-S (1.6): 28 s on 16 vCPUs (AMD EPYC 9755).", "HSE06 single points in our DFT code, from r²SCAN+rVV10's states, 2 runs (120 to 128 atoms): 2,570 to 3,113 s each on 32 vCPUs (Intel Xeon).", "basin hopping on the learned potentials PET-MAD-XS and PET-MAD-S (1.6), 3 runs (128 atoms): 2,932 to 3,204 s each on 16 vCPUs (AMD EPYC).", "r²SCAN+rVV10 relaxations of a coverage's candidates in our DFT code, with other functionals' single points (128 atoms): 1,891 s on 16 vCPUs (AMD EPYC).", "relaxations with a learned potential, and not DFT (128 atoms): 3 s on one shared H100.", "r²SCAN+rVV10 relaxations of the surfaces that products leave behind, in our DFT code, with other functionals' single points (125 atoms): 901 s on 16 vCPUs (AMD EPYC)."]}